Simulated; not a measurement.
{"title": "AlCl₃(g) → AlCl₂* + Cl*, at the two atoms of one dimer (bare Si and bare Si) on otherwise H-covered 3C-SiC(001)-2×1", "sort": "dissociative adsorption", "process": "epitaxy on 3C-SiC from the vapour, or its doping, pretreatment or contamination", "equation": "AlCl₃(g) → AlCl₂* + Cl*", "surface": "H-covered 3C-SiC(001)-2×1: rows of dimers, eight to a cell, on the face that ends in Si. Each dangling bond bears H, except at the reacting site. The site is the two atoms of one dimer (Si and Si), which are bare. What it costs to uncover a site isn't counted. In the equation, * marks a group on the surface.", "molecules": ["aluminium trichloride"], "series": [{"series": "dissociative adsorption, as the crystal changes (reaction: AlCl₃(g) → AlCl₂* + Cl*; face: (001)-2×1; cover of the other sites: H; site: the two atoms of one dimer)", "what_changes": "the crystal", "here": "3C-SiC, at the two atoms of one dimer (bare Si and bare Si)"}, {"series": "dissociative adsorption, as the reaction changes (crystal: 3C-SiC; face: (001)-2×1; cover of the other sites: H; at the two atoms of one dimer (bare Si and bare Si))", "what_changes": "the reaction", "here": "AlCl₃(g) → AlCl₂* + Cl*"}], "method": {"slab": "The slab has 7 atomic layers, and was built at the bulk's r²SCAN+rVV10 lattice constants. Its lowest two layers are held, as is the underside's ending of H on dimers. The top's reconstruction and cover were chosen, and weren't tested against others. For this record DFT relaxed all but the 48 held atoms of the slab's 142 (Si₆₄C₄₈H₃₀), in a periodic cell of 12.31 by 12.31 Å at 90° (1.52 nm²) that is 25 Å high.", "dft": "Plane-wave PAW DFT in our DFT code, with a cutoff of 510 eV (around which the plane waves fade out), a 2×2 mesh of k-points shifted from Γ by 0.5 and 0.5 of a step, Gaussian smearing of 0.02 eV and a dipole correction. Each gas is one molecule in a box, at the same cutoff. Structures were converged on r²SCAN+rVV10's own forces, to 0.03 eV/Å unless a doubt says otherwise, by our optimiser, in which a learned potential only chooses the next point. Each energy is then a single point with a search for lower electronic states, magnetic ones included. The values in HSE06-D3(BJ), rev-vdW-DF2 and RPBE are such single points on r²SCAN+rVV10's structures, and not those methods' own minima or saddles. RPBE has no dispersion term, so can put a state that dispersion binds, as it does a large adsorbed molecule, far too high.", "search": "Paths were searched with the potential PET-MAD (PET-MAD-S 1.6, learned from r²SCAN without spin), with D3(BJ) added. From 2 choices of reacting atoms it relaxed 100 poses with the bonds half made, tried to climb from 6 of them to saddles, and drove the bonds from 10 other starts, and found 16 paths, repeats included. One of the lowest paths was then tried in DFT. Each saddle has a negative curvature in DFT, and was followed down on both sides. A lower path, or another reaction altogether, may exist. Any barrier between the gas and the path's start wasn't searched for in DFT.", "zero_point_terms": "They are harmonic, from the vibrations of 12 atoms at and around the reacting bonds, with all the others held. Each is for r²SCAN+rVV10's own states, and needn't suit a method whose value is between others.", "warnings": "The optimiser's points go through the program's interface for dynamics, which can warn of a trajectory's energy whenever the search jumps to an unrelated structure. A real change of electronic state at a given structure shows against its single point, and is then listed as a doubt."}, "known_errors": ["This sort of step missed our check against measurements. Against 3 measured activation energies of hydrides' and HCl's sticking on Si(001) and Ge(001), with zero-point terms added and the lowest of our mechanisms for each, r²SCAN+rVV10 was off by 0.33 eV on average (98% of their mean size), and too low in each. On the same structures the error was 0.26 eV (77%) in HSE06-D3(BJ), 0.21 eV (62%) in rev-vdW-DF2, 0.19 eV (57%) in RPBE. An apparent activation energy of sticking is only a rough measure of the saddle's energy from the gas.", "In 94 random steps of this kind, a second search with two to four times the tries found a path more than 0.1 eV lower, or one with no barrier, in 6, where barriers averaged 1.0 eV. Six slower ones hadn't ended, and neither search can find a mechanism that wasn't among its routes.", "On our structures, mostly of non-metals, VASP's single points repeated 133 of r²SCAN+rVV10's barriers to 0.008 eV on average (1% of their mean size), and 159 reaction energies to 0.012 eV (1%). A finer k-mesh moved such values by under 0.01 eV on average (under 1%), and by 0.17 eV at most.", "Energies are electronic ones, extrapolated to no smearing, with no zero-point, thermal or entropy terms and no spin–orbit coupling. They hold for this slab and coverage, and the slab's size wasn't varied for this case."], "doubts": ["Some of these results are doubtful; see the notes after them."], "reacting_bonds": {"site_and_mechanism": "AlCl₂ goes to a surface Si atom and Cl to the other", "bonds_to_form": ["Al143–Si12", "Cl144–Si11"], "bonds_to_break": ["Al143–Cl144"]}, "outcome": "One saddle was found on the path.", "values": [{"quantity": "barrier, for a later part of the step", "definition": "The energy of the saddle less that of the path's start.", "eV": {"r²SCAN+rVV10": 0.04, "HSE06-D3(BJ)": 0.03, "rev-vdW-DF2": 0.03, "RPBE": 0.01}, "agreement": "The slab's 3 methods with dispersion span 0.01 eV.", "zero_point_term_to_add_eV": {"r²SCAN+rVV10": 0.0}}, {"quantity": "saddle's energy from the gas, for a later part of the step", "definition": "The energy of the saddle less that of the reactants apart. It's negative where the saddle lies below the gas's level.", "eV": {"r²SCAN+rVV10": -2.77, "HSE06-D3(BJ)": -3.19, "rev-vdW-DF2": -2.55, "RPBE": -1.69}, "agreement": "The slab's 3 methods with dispersion agree on the sign, and span 0.64 eV, or 23% of r²SCAN+rVV10's value. RPBE, without dispersion, has the same sign as r²SCAN+rVV10.", "zero_point_term_to_add_eV": {"r²SCAN+rVV10": 0.05}}, {"quantity": "reverse barrier, for a part of the step", "definition": "The energy of the saddle less that of the path's end.", "eV": {"r²SCAN+rVV10": 0.13, "HSE06-D3(BJ)": 0.15, "rev-vdW-DF2": 0.1, "RPBE": 0.05}, "agreement": "The slab's 3 methods with dispersion span 0.05 eV, or 38% of r²SCAN+rVV10's value.", "zero_point_term_to_add_eV": {"r²SCAN+rVV10": -0.01}}, {"quantity": "reaction energy", "definition": "The energy of the path's end less that of the reactants apart. It's negative where the step releases energy. The product is the minimum in which this path ends, and may not be the lowest.", "eV": {"r²SCAN+rVV10": -2.9, "HSE06-D3(BJ)": -3.34, "rev-vdW-DF2": -2.65, "RPBE": -1.74}, "agreement": "The slab's 3 methods with dispersion agree on the sign, and span 0.69 eV, or 24% of r²SCAN+rVV10's value. RPBE, without dispersion, has the same sign as r²SCAN+rVV10.", "zero_point_term_to_add_eV": {"r²SCAN+rVV10": 0.06}}], "rate_constants": {"about": "log₁₀ of rates in s⁻¹ over one saddle at one site, by harmonic transition-state theory. Each takes its method's energies, and r²SCAN+rVV10's quantum vibrations of the atoms that the zero-point terms cover, with those under 50 cm⁻¹ raised to that. The spread is that of the methods with dispersion. It isn't the whole error, since tunnelling, other paths, anharmonic motion and the other atoms' entropy are left out. None is given where a barrier is too low for the theory, or from a molecule that the method binds by under 3kT. They haven't been checked against measurements, and aren't rates of growth or etching.", "tables": [{"of": "From the path's start over the saddle. The molecule can desorb instead, so this doesn't rank gases by how readily they react. That saddle is only a later part's, and an earlier one may lie higher.", "rates": [{"celsius": 1100, "log10_per_second": {"r²SCAN+rVV10": 12.2, "HSE06-D3(BJ)": null, "rev-vdW-DF2": null, "RPBE": null}}, {"celsius": 1350, "log10_per_second": {"r²SCAN+rVV10": 12.3, "HSE06-D3(BJ)": null, "rev-vdW-DF2": null, "RPBE": null}}, {"celsius": 1600, "log10_per_second": {"r²SCAN+rVV10": 12.3, "HSE06-D3(BJ)": null, "rev-vdW-DF2": null, "RPBE": null}}]}, {"of": "Backwards from the path's end over the saddle. That saddle is only a later part's, and an earlier one may lie higher.", "rates": [{"celsius": 1100, "log10_per_second": {"r²SCAN+rVV10": 12.1, "HSE06-D3(BJ)": 12.0, "rev-vdW-DF2": 12.2, "RPBE": 12.4}, "spread_in_decades": 0.2}, {"celsius": 1350, "log10_per_second": {"r²SCAN+rVV10": 12.2, "HSE06-D3(BJ)": 12.1, "rev-vdW-DF2": 12.2, "RPBE": 12.4}, "spread_in_decades": 0.1}, {"celsius": 1600, "log10_per_second": {"r²SCAN+rVV10": 12.2, "HSE06-D3(BJ)": 12.1, "rev-vdW-DF2": 12.3, "RPBE": 12.4}, "spread_in_decades": 0.2}]}]}, "notes": ["HSE06-D3(BJ)'s values are less sure, since the program warned of the surface before the step (dispersion reference change)."], "states": {"about": "All of these are r²SCAN+rVV10's, unless a key names another method. An atom's number is its place in the cell, and a bonded neighbour is any atom within about 1.3 times the sum of the covalent radii, which at a saddle can be a mere contact. Energies count from the surface before the step, with any arriving gas far away. An imaginary wavenumber is from DFT's curvature along a direction that the optimiser's model gave, so its size is a lower limit. Bader's charges are left out where their basins were doubtful, and on a slab with covalent bonds between like atoms, where their signs can mislead. Löwdin's are on another scale, and are too positive by the electrons that their orbitals miss, as their mean shows. A slab's gap and edges are those of the whole thin slab at its k-points, surface states and underside included, so they aren't the material's own. Those points omit Γ, so they can overstate even the slab's gap, and serve only to compare states. Where a molecule has no bound empty level, its LUMO is a state of its box. The dipole is the whole cell's, and is positive where its positive end is on top.", "in_order": [{"state": "the surface before the step", "is": "a minimum", "bonded_neighbours_Å": {"Si11": "C23 1.99, C27 1.99, Si12 2.37", "Si12": "C24 1.83, C28 1.83, Si11 2.37"}, "loewdin_charges_e": {"Si11": 0.19, "Si12": 0.81, "mean of all atoms": 0.04}, "gap_eV": {"r²SCAN+rVV10": 1.06, "HSE06-D3(BJ)": 1.6}, "band_edges_from_the_vacuum_eV": {"r²SCAN+rVV10": {"highest_filled": -4.86, "lowest_empty": -3.8}, "HSE06-D3(BJ)": {"highest_filled": -5.11, "lowest_empty": -3.51}}, "dipole_e_Å": 0.04}, {"state": "the arriving gas", "is": "a molecule of AlCl₃", "lengths_Å": {"Al143–Cl144": 2.07}, "bonded_neighbours_Å": {"Al143": "Cl145 2.07, Cl146 2.07, Cl144 2.07", "Cl144": "Al143 2.07"}, "loewdin_charges_e": {"Al143": 1.07, "Cl144": -0.28, "mean of all atoms": 0.06}, "homo_lumo_gap_eV": {"r²SCAN+rVV10": 6.51, "HSE06-D3(BJ)": 7.14}}, {"state": "the path's start", "is": "a minimum", "energy_eV": -2.82, "lengths_Å": {"Al143–Si12": 2.46, "Cl144–Si11": 2.16, "Al143–Cl144": 2.57}, "bonded_neighbours_Å": {"Si11": "C27 1.85, C23 1.85, Cl144 2.16, Si12 2.35", "Si12": "C24 1.90, C28 1.90, Si11 2.35, Al143 2.46", "Al143": "Cl145 2.10, Cl146 2.10, Cl144 2.57, Si12 2.46", "Cl144": "Si11 2.16, Al143 2.57"}, "loewdin_charges_e": {"Si11": 0.82, "Si12": 0.37, "Al143": 0.72, "Cl144": -0.14, "mean of all atoms": 0.04}, "gap_eV": {"r²SCAN+rVV10": 2.49, "HSE06-D3(BJ)": 3.04}, "dipole_e_Å": -0.38}, {"state": "the saddle", "is": "a saddle", "energy_eV": -2.77, "lengths_Å": {"Al143–Si12": 2.45, "Cl144–Si11": 2.1, "Al143–Cl144": 3.24}, "angles_deg": {"Cl144–Al143–Si12": 75, "Al143–Cl144–Si11": 82}, "imaginary_wavenumber_per_cm": 29, "bonded_neighbours_Å": {"Si11": "C23 1.87, C27 1.87, Cl144 2.10, Si12 2.35", "Si12": "C28 1.90, C24 1.90, Si11 2.35, Al143 2.45", "Al143": "Cl146 2.09, Cl145 2.09, Si12 2.45", "Cl144": "Si11 2.10"}, "loewdin_charges_e": {"Si11": 0.83, "Si12": 0.38, "Al143": 0.74, "Cl144": -0.21, "mean of all atoms": 0.04}, "gap_eV": {"r²SCAN+rVV10": 2.49, "HSE06-D3(BJ)": 3.03}, "dipole_e_Å": -0.31}, {"state": "the path's end", "is": "a minimum", "energy_eV": -2.9, "lengths_Å": {"Al143–Si12": 2.48, "Cl144–Si11": 2.07, "Al143–Cl144": 4.33}, "bonded_neighbours_Å": {"Si11": "C27 1.88, C23 1.88, Cl144 2.07, Si12 2.38", "Si12": "C28 1.91, C24 1.91, Si11 2.38, Al143 2.48", "Al143": "H137 1.97, Cl146 2.11, Cl145 2.11, Si12 2.48", "Cl144": "Si11 2.07"}, "loewdin_charges_e": {"Si11": 0.84, "Si12": 0.37, "Al143": 0.74, "Cl144": -0.23, "mean of all atoms": 0.04}, "gap_eV": {"r²SCAN+rVV10": 2.46, "HSE06-D3(BJ)": 3.01}, "dipole_e_Å": -0.41, "other_bonds_since_the_reactants": "H137–Al143 formed"}]}, "structures": {"about": "Positions in Å of the reacting groups and the atoms that hold them, with the vacuum along +z. The slab is periodic in its plane, so two bonded atoms may be printed a cell apart. The minima and saddles are r²SCAN+rVV10's.", "the path's start": "Si11 6.59 6.16 13.69; Si12 8.93 6.15 13.82; C23 6.16 4.60 12.78; C24 9.23 4.60 12.77; C27 6.16 7.71 12.78; C28 9.23 7.71 12.77; H137 11.91 6.16 15.08; Al143 8.62 6.15 16.26; Cl144 6.09 6.15 15.79; Cl145 8.76 7.92 17.38; Cl146 8.76 4.38 17.39", "the saddle": "Si11 6.57 6.15 13.74; Si12 8.92 6.16 13.80; C23 6.17 4.61 12.78; C24 9.23 4.60 12.76; C27 6.17 7.70 12.79; C28 9.23 7.71 12.76; H137 11.92 6.16 15.09; Al143 9.21 6.16 16.23; Cl144 6.00 6.15 15.77; Cl145 9.19 7.91 17.39; Cl146 9.34 4.43 17.39", "the path's end": "Si11 6.59 6.16 13.79; Si12 8.96 6.16 13.83; C23 6.18 4.62 12.79; C24 9.22 4.60 12.75; C27 6.18 7.69 12.79; C28 9.22 7.71 12.75; H137 11.98 6.15 15.11; Al143 10.21 6.16 15.97; Cl144 5.88 6.16 15.74; Cl145 10.44 7.88 17.17; Cl146 10.46 4.44 17.17"}, "notes_on_the_results": {"doubts": ["At the path's start Al143–Cl144 parted already. No saddle was located for that, and one may lie higher."]}, "run_times": ["relaxations with the learned potential PET-MAD and D3(BJ) (142 atoms): 204 s on 8 vCPUs (AMD EPYC).", "search for the step's paths with the learned potential PET-MAD and D3(BJ) (146 atoms): 815 s on 16 vCPUs (AMD EPYC).", "r²SCAN+rVV10 relaxation in our DFT code, with the learned potential PET-MAD choosing the steps, 2 runs (142 to 146 atoms): 59 to 138 s each on 16 vCPUs (AMD EPYC, Intel Xeon).", "r²SCAN+rVV10 single point in our DFT code, with a search for lower electronic states, 5 runs (142 to 146 atoms): 90 to 403 s each on 16 vCPUs (AMD EPYC, Intel Xeon).", "r²SCAN+rVV10 relaxation of a molecule in our DFT code, with the learned potential PET-MAD choosing the steps (4 atoms): 15 s on 8 vCPUs (AMD EPYC).", "r²SCAN+rVV10 single point of a molecule in our DFT code, with a search for lower electronic states (4 atoms): 17 s on 8 vCPUs (AMD EPYC).", "r²SCAN+rVV10 search for saddles and their ends in our DFT code, with the learned potential PET-MAD choosing the steps (146 atoms): 361 s on 16 vCPUs (AMD EPYC).", "rev-vdW-DF2 single point of a molecule in our DFT code, with a search for lower electronic states (4 atoms): 14 s on 8 vCPUs (AMD EPYC).", "RPBE single point of a molecule in our DFT code, with a search for lower electronic states (4 atoms): 5 s on 8 vCPUs (AMD EPYC).", "HSE06-D3(BJ) single point of a molecule in our DFT code, with a search for lower electronic states (4 atoms): 14 s on 8 vCPUs (AMD EPYC).", "rev-vdW-DF2 single point in our DFT code, with a search for lower electronic states (142 atoms): 104 s on 16 vCPUs (AMD EPYC).", "RPBE single point in our DFT code, with a search for lower electronic states (142 atoms): 100 s on 16 vCPUs (AMD EPYC).", "HSE06-D3(BJ) single point in our DFT code, with a search for lower electronic states (142 atoms): 22 s on one H100.", "rev-vdW-DF2 single points on 3 structures in our DFT code, with a search for lower electronic states (146 atoms): 402 s on 16 vCPUs (Intel Xeon).", "RPBE single points on 3 structures in our DFT code, with a search for lower electronic states (146 atoms): 150 s on 16 vCPUs (AMD EPYC).", "HSE06-D3(BJ) single points on 3 structures in our DFT code, with a search for lower electronic states (146 atoms): 2,306 s on 16 vCPUs (AMD EPYC).", "r²SCAN+rVV10 force constants by finite differences in our DFT code, 4 runs (142 to 146 atoms): 670 to 2,472 s each on 16 vCPUs (AMD EPYC, Intel Xeon).", "r²SCAN+rVV10 force constants by finite differences in our DFT code (4 atoms): 72 s on 8 vCPUs (AMD EPYC)."]}